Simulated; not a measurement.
{"formula": "Y2NiAlO6", "space_group": "P2_1/c", "property": "band gap and magnetic moments under pressure", "method": {"name": "r²SCAN+U (U = 2.4 eV on Ni), from cells of slightly less and more volume with the shape and atoms relaxed, at 0 K", "program": "dft", "known_error": "In our tests of r²SCAN on nine mostly stiff crystals without moments, the gap's dE/d ln V was on average 1.0 eV from the measured one and its dE/dP 7 meV per GPa, though a soft crystal's error per GPa can be many times that, and those tests say nothing of a magnet's slopes."}, "notes": ["The remaining notes are on the crystal's structure and ground state.", "In our tests on oxides, the gap in r²SCAN with a U missed measured ones by 0.5 eV on average, and was about as often too wide as too narrow.", "r²SCAN+U can choose the wrong magnetic order, or give one to a crystal that really has none."], "caution": "Some of these results are doubtful; see the notes after them.", "values": {"gap_slope_with_pressure_meV_per_GPa": 5.2, "gap_slope_with_log_volume_eV": -0.98, "least_direct_gap_slope_with_log_volume_eV": -1.44, "log_moment_slope_with_log_volume": 1.78, "hydrostatic_bulk_modulus_GPa": 188}, "structure": {"cell": {"a": 5.183, "b": 5.545, "c": 8.946, "beta": 125.41}, "sites": [["Y", "4e", 0.2316, 0.0727, 0.7492], ["Ni", "2a", 0, 0, 0], ["Al", "2d", 0.5, 0, 0.5], ["O", "4e", 0.1615, 0.1825, 0.452], ["O", "4e", 0.2569, 0.6974, 0.4528], ["O", "4e", 0.3445, 0.0248, 0.2491]], "relaxed_in": "r²SCAN+U (U = 2.4 eV on Ni)", "starting_structure": "a calculated one from the Alexandria database"}, "ground_state": {"method": "r²SCAN+U", "program": "dft", "energy_above_hull_meV_per_atom": 32, "band_gap_eV": 0.84, "magnetic_order": "ferromagnetic", "kind_of_order_is_decided_in_this_method": false}, "notes_on_the_results": {"notes": ["With 2% less and more volume (steps of 0.02 in ln V), and the shape and atoms relaxed, in the same magnetic order, the pressure changes by +3.93 and −3.58 GPa, which is a bulk modulus of 188 GPa. Each 1% of volume changes a by 0.27%, b by 0.44% and c by 0.28%, and the angles too.", "The r²SCAN+U gap changes by +20 meV when squeezed and by −20 meV when stretched, so dE/d ln V is −0.98 eV and dE/dP is 5.2 meV per GPa.", "The least direct gap changes by +30 meV when squeezed and by −28 meV when stretched, so its dE/d ln V is −1.44 eV and its dE/dP is 7.7 meV per GPa.", "The integral of the spin density's size, which is 0.14 μB per atom, changes by −3.51% when squeezed and by +3.59% when stretched, so d ln m/d ln V is 1.78. The net moment doesn't change.", "A slope of under 1 eV in the volume is within the method's error, so even its sign is unsure.", "The remaining notes are on the crystal's structure and ground state.", "The magnetic order is undecided, since the lowest states are too close to rank with confidence.", "The gap depends on the order: in r²SCAN+U and on the same k-points, another state, with opposed spins and no net moment, has a gap that is 0.19 eV wider."]}, "run_times": {"this_property": ["r²SCAN+U relaxation in a fixed cell, 9 runs (20 atoms, 200 k-points, spin-polarised): from 37 s (2 steps) to 76 s (4 steps) on 16 vCPUs (Intel Xeon), summing to 8.3 min.", "r²SCAN+U single point with band energies, 3 runs (20 atoms, 200 k-points, spin-polarised): from 31 s (bands at 57 k-points) to 35 s (bands at 55 k-points) on 16 vCPUs (Intel Xeon), summing to 99 s.", "Together these used 2.7 vCPU-hours."]}}